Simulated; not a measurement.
{"formula": "Y3Zn2In3", "space_group": "Cmcm", "property": "a calculation that gave no result", "of": {"calculation": "magnetocrystalline anisotropy", "settings": {"functional": "r2SCAN", "self-consistent": false}}, "method": {"name": "magnetocrystalline anisotropy, for the crystal as relaxed in r²SCAN", "program": "dft"}, "caution": "The crystal's structure or ground state is in some doubt; see the notes after the results.", "structure": {"cell": {"a": 4.532, "b": 11.025, "c": 15.282}, "sites": [["Y", "4c", 0, 0.1432, 0.25], ["Y", "8f", 0, 0.4174, 0.1131], ["Zn", "8f", 0, 0.2909, 0.6063], ["In", "4c", 0, 0.854, 0.25], ["In", "8f", 0, 0.1217, 0.0387]], "relaxed_in": "r²SCAN", "starting_structure": "a calculated one from the Alexandria database"}, "ground_state": {"method": "r²SCAN", "program": "dft", "energy_above_hull_meV_per_atom": 43, "magnetic_order": "ferromagnetic"}, "notes_on_the_results": {"notes": ["The anisotropy is not settled, since the spins' response to spin–orbit coupling could not be solved.", "The remaining notes are on the crystal's structure and ground state.", "DFT often gives a metal weak moments that the real one lacks, so this one's may not be real."]}, "run_times": {"this_calculation": ["r²SCAN single point with force-theorem magnetic anisotropy, stopped by an error (16 atoms, 180 k-points, spin-polarised): 2.5 min on 16 vCPUs (Intel Xeon)."]}}